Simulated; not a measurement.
{"material": "Pnma Ru₂Si(010) on Im-3m Mo(110)", "family": "joints between two conductors", "design": {"substrate": "Mo", "film": "Ru2Si", "fit": 1}, "method": "One abrupt interface between two stoichiometric slabs in vacuum, at 0 K, with the film strained to the substrate. Indices are on the axes of each space group's standard setting. Each crystal was relaxed beforehand in r²SCAN+rVV10 in VASP. The learned potential PET-MAD ranked its faces and endings, and with D3 chose the arrangement, and but for magnetic metals and some other magnets set the film's thinning and inner displacements and each slab's far face, which DFT holds as they are. r²SCAN+rVV10 in our DFT code (PAW, 480 eV, dipole correction) relaxed up to 6 Å on each side of the interface, and the same atoms of each slab alone, for up to three pairs of endings. The values are those of the pair with the highest work of separation less the cost of its two cuts, which is the potential's less what the bare slabs gain in DFT.", "check_against_measurements": {"summary": "The works were compared with published values for 30 pairs. The 6 pairs of solid elements, whose values rest on estimated surface energies, were 0.27 J/m² off (root mean square), but the 24 of a metal on a carbide, nitride or boride, mostly measured as liquid drops and then raised by 28% (the median by which the solid metals' calculated surface energies exceed their liquids' measured surface tensions), were 1.3 J/m² too high on average, and their differences hardly beat predicting none (1.15 against 1.26 J/m²). The work functions of 41 faces, nearly all of elements, were 0.31 eV off, and 0.11 eV too low on average. Works between other compounds, and the distance, are unchecked. About a fifth of the library was added after this comparison: most of its magnets, ordered alloys and semimetals, every crystal of over 24 atoms, and those with Pr, Nd or a noble gas.", "properties": {"work of separation": {"bar": "missed, with an error in a change of 1.18 J/m², against a bar of 0.45 and 1.44 for predicting no change", "least_change_taken_as_resolved": "1.45 J/m²"}, "contact potential": {"bar": "missed, with an error in a change of 0.41 eV, against a bar of 0.30 and 0.82 for predicting no change", "least_change_taken_as_resolved": "0.45 eV"}}}, "warnings": ["Nothing tests how far the two crystals would react in time, or whether this interface could be grown. Other faces, endings or oxygen contents can give very different values."], "substrate": {"formula": "Mo", "space_group": "Im-3m", "lattice_lengths_A": [3.149, 3.149, 3.149], "face": "(110)", "cells_in_the_ending": 1, "outer_planes_before_relaxing": "Mo, Mo at 2.2 Å", "bare_work_function_eV": 4.68}, "film": {"formula": "Ru2Si", "space_group": "Pnma", "lattice_lengths_A": [5.26, 4.004, 7.383], "face": "(010)", "cells_in_the_ending": 1, "outer_planes_before_relaxing": "Ru₄Si₂, Ru₄Si₂ at 2.0 Å", "on_the_relaxed_bare_face": "each element's outermost atom lies at a depth of 0.0 Å for Si and 0.0 Å for Ru", "note": "The lattice lengths are the unstrained crystal's, and the bare levels the strained film's.", "bare_work_function_eV": 4.83}, "fit": "1 cell of Ru₂Si(010) on 6 of Mo(110), with [100] along [1-1-1], in 42.1 Å² and 72 atoms; the film is strained by +4.5% and +3.7% in the plane and −4.9% along its normal", "values": {"work_of_separation_J_per_m2": 5.83, "shortest_distance_across_A": 2.53, "contact_potential_eV": 0.15}, "standard_errors": {}, "definitions": {"work_of_separation_J_per_m2": "The energy to part the interface into two relaxed slabs, with the film still strained.", "shortest_distance_across_A": "The shortest distance between an atom of the substrate and one of the film.", "contact_potential_eV": "The film's work function less the substrate's, on the bare faces that join."}, "search": ["the learned potential PET-MAD, with D3's dispersion, relaxed 32 placings, and has a work of separation of 6.14 J/m² for this one", "Ru₂Si ends, before relaxing and in one cell of its face, in Ru₄Si₂, Ru₄Si₂ at 2.0 Å"], "other_endings": [], "bonding": "shortest distance across 2.53 Å (Ru–Mo, the film's atom first); contacts within 1.17 times their covalent radii and 0.7 Å of both atoms' shortest: Ru–Mo 33.3 per nm² at 2.53–3.17 Å, Si–Mo 14.3 per nm² at 2.59–2.93 Å", "structure": {"cell_A": [[-5.454, 0.0, 0.0], [0.0, -7.713, 0.0], [0.0, 0.0, 35.84]], "symbols": "Mo Mo Mo Mo Mo Mo Mo Mo Mo Mo Mo Mo Mo Mo Mo Mo Mo Mo Mo Mo Mo Mo Mo Mo Mo Mo Mo Mo Mo Mo Mo Mo Mo Mo Mo Mo Ru Ru Ru Ru Si Si Ru Ru Ru Ru Si Si Ru Ru Ru Ru Si Si Ru Ru Ru Ru Si Si Ru Ru Ru Ru Si Si Ru Ru Ru Ru Si Si", "substrate_atoms": 36, "positions_from_the_learned_potential_A": [[-2.73, -3.85, 6.61], [-3.64, -5.14, 8.74], [-2.73, -3.86, 10.96], [-3.64, -5.14, 13.18], [-2.74, -3.86, 15.42], [-3.7, -5.12, 17.64], [-3.64, -1.28, 6.61], [-4.54, -2.57, 8.74], [-3.64, -1.29, 10.96], [-4.54, -2.57, 13.17], [-3.63, -1.29, 15.37], [-4.53, -2.57, 17.59], [-0.0, -3.85, 6.61], [-0.91, -5.14, 8.74], [0.0, -3.86, 10.96], [-0.91, -5.14, 13.19], [-0.01, -3.86, 15.38], [-0.98, -5.15, 17.64], [-0.91, -1.28, 6.61], [-1.82, -2.57, 8.74], [-0.91, -1.29, 10.96], [-1.82, -2.58, 13.17], [-0.89, -1.3, 15.41], [-1.82, -2.57, 17.59], [-1.82, -6.42, 6.61], [-2.73, -0.0, 8.74], [-1.82, -6.43, 10.96], [-2.72, -7.71, 13.19], [-1.82, -6.42, 15.4], [-2.68, -0.05, 17.56], [-4.55, -6.42, 6.61], [-0.0, -0.0, 8.74], [-4.54, -6.43, 10.96], [-0.0, -7.71, 13.17], [-4.54, -6.41, 15.42], [-5.38, -7.67, 17.56], [-3.83, -4.82, 29.08], [-1.1, -5.35, 29.08], [-4.68, -7.61, 29.21], [-1.95, -2.57, 29.2], [-4.57, -2.41, 29.22], [-1.85, -0.05, 29.23], [-3.53, -1.47, 27.24], [-0.81, -0.99, 27.24], [-2.77, -6.58, 27.38], [-0.04, -3.59, 27.38], [-2.5, -3.96, 27.34], [-5.23, -6.21, 27.34], [-3.83, -4.8, 25.42], [-1.1, -5.38, 25.42], [-4.6, -7.44, 25.4], [-1.87, -2.74, 25.4], [-4.83, -2.32, 25.41], [-2.11, -0.14, 25.41], [-3.54, -1.52, 23.51], [-0.8, -0.96, 23.52], [-2.74, -6.57, 23.51], [-0.02, -3.61, 23.51], [-2.52, -4.04, 23.5], [-5.24, -6.13, 23.5], [-3.82, -4.78, 21.61], [-1.09, -5.37, 21.61], [-4.59, -7.46, 21.62], [-1.88, -2.72, 21.61], [-4.9, -2.27, 21.61], [-2.12, -0.2, 21.64], [-3.54, -1.48, 19.71], [-0.85, -0.94, 19.66], [-2.74, -6.5, 19.76], [-0.02, -3.65, 19.68], [-2.6, -3.9, 19.68], [-5.23, -6.21, 19.73]], "relaxed_positions_A": [[-2.73, -3.85, 6.61], [-3.64, -5.14, 8.74], [-2.73, -3.86, 10.96], [-3.64, -5.14, 13.18], [-2.74, -3.85, 15.41], [-3.7, -5.14, 17.65], [-3.64, -1.28, 6.61], [-4.54, -2.57, 8.74], [-3.64, -1.29, 10.96], [-4.55, -2.57, 13.18], [-3.62, -1.29, 15.39], [-4.53, -2.56, 17.62], [-0.0, -3.85, 6.61], [-0.91, -5.14, 8.74], [0.0, -3.86, 10.96], [-0.91, -5.14, 13.19], [-0.01, -3.86, 15.4], [-0.98, -5.14, 17.65], [-0.91, -1.28, 6.61], [-1.82, -2.57, 8.74], [-0.91, -1.29, 10.96], [-1.82, -2.57, 13.18], [-0.89, -1.3, 15.41], [-1.82, -2.57, 17.62], [-1.82, -6.42, 6.61], [-2.73, -0.0, 8.74], [-1.82, -6.43, 10.96], [-2.72, -7.72, 13.19], [-1.81, -6.42, 15.4], [-2.65, -0.03, 17.59], [-4.55, -6.42, 6.61], [0.0, -0.0, 8.74], [-4.54, -6.43, 10.96], [0.0, -7.71, 13.17], [-4.53, -6.42, 15.41], [-5.37, -7.7, 17.58], [-3.82, -4.81, 29.16], [-1.09, -5.35, 29.16], [-4.67, -7.6, 29.29], [-1.94, -2.56, 29.29], [-4.56, -2.4, 29.31], [-1.84, -0.04, 29.31], [-3.52, -1.46, 27.32], [-0.8, -0.99, 27.32], [-2.76, -6.57, 27.46], [-0.03, -3.58, 27.46], [-2.49, -3.96, 27.42], [-5.22, -6.2, 27.42], [-3.82, -4.79, 25.5], [-1.09, -5.37, 25.5], [-4.59, -7.43, 25.48], [-1.86, -2.73, 25.48], [-4.82, -2.31, 25.49], [-2.1, -0.13, 25.49], [-3.57, -1.51, 23.57], [-0.83, -0.95, 23.59], [-2.76, -6.55, 23.58], [-0.03, -3.6, 23.57], [-2.54, -3.99, 23.57], [-5.29, -6.16, 23.56], [-3.8, -4.76, 21.66], [-1.07, -5.36, 21.64], [-4.6, -7.45, 21.65], [-1.88, -2.71, 21.64], [-4.89, -2.27, 21.66], [-2.14, -0.19, 21.72], [-3.56, -1.46, 19.71], [-0.9, -0.9, 19.73], [-2.75, -6.51, 19.82], [-0.04, -3.64, 19.71], [-2.63, -3.87, 19.71], [-5.24, -6.2, 19.75]], "largest_force_eV_per_A": 0.075}, "run_times": ["structure search with the learned potential PET-MAD and D3 (72 atoms): 144 s on 16 vCPUs (AMD EPYC).", "r²SCAN+rVV10 relaxation of a slab in our DFT code, 3 runs (36 to 72 atoms): 18 to 117 s each on 16 vCPUs (AMD EPYC, Intel Xeon).", "r²SCAN+rVV10 single point of a slab in our DFT code, 3 runs (36 to 72 atoms): 16 to 140 s each on 16 vCPUs (AMD EPYC)."]}